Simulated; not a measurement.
{"formula": "RuSbO4", "space_group": "P2_1/c", "property": "magnetic ground state among collinear orders", "method": {"name": "r²SCAN", "program": "dft", "known_error": "On insulators without a U in our tests, it told rightly whether a magnet has a net moment or is an antiferromagnet in 124 of 135, missed measured ordered moments by 0.4 μB on average, and gave an order to 9 of 22 that really have none. Its competing phases and elements may have used any of our builds. Put on one zero, their energies agreed within 0.13 meV per atom in nine of ten, but about one magnetic run in fifty ended in another state."}, "notes": ["The moments are spins alone, and a site's is that within a sphere whose radius is about 0.4 of its atom's shortest bond. That holds only a third to three quarters of a 4d or 5d ion's spin.", "A label such as O1 counts that element's sites, in the structure's order.", "The values with spin–orbit coupling rest on a further run, with no atom moved and the spins started along c. All the others leave it out.", "The magnetic orders were compared without spin–orbit coupling, which is strong on Ru, and can change which is lowest."], "caution": "Some of these results are doubtful; see the notes after them.", "values": {"magnetic_order": "antiferromagnetic", "kind_of_order_is_decided_in_this_method": true, "net_moment_μB_per_formula_unit": 0.0, "site_moments_μB": {"Ru": [0.57, -0.57], "O1": [0.03, -0.03]}, "with_spin_orbit": {"sizes_of_spin_moments_μB": {"Ru": 0.57}}, "without_it_on_the_same_k_points": {"sizes_of_spin_moments_μB": {"Ru": 0.57}}, "list_of_orders": [{"order": "the ground state's order (spins opposed in all of the Ru–Ru pairs at 3.65 Å, none at 4.65 Å and all at 5.57 Å)", "energy_meV_per_magnetic_atom": -20}, {"order": "spins opposed in all of the Ru–Ru pairs at 3.65 Å, none at 4.65 Å and none at 5.57 Å", "energy_meV_per_magnetic_atom": -18.7}, {"order": "spins opposed in half of the Ru–Ru pairs at 3.65 Å, none at 4.65 Å and all at 5.57 Å", "energy_meV_per_magnetic_atom": -12.5}, {"order": "spins opposed in half of the Ru–Ru pairs at 3.65 Å, none at 4.65 Å and none at 5.57 Å", "energy_meV_per_magnetic_atom": -12.4}, {"order": "parallel spins", "energy_meV_per_magnetic_atom": 0}]}, "structure": {"cell": {"a": 5.576, "b": 4.647, "c": 5.612, "beta": 111.58}, "sites": [["Ru", "2a", 0, 0, 0], ["Sb", "2d", 0.5, 0, 0.5], ["O", "4e", 0.156, 0.1913, 0.3517], ["O", "4e", 0.3519, 0.6979, 0.6616]], "relaxed_in": "r²SCAN", "starting_structure": "a calculated one from the Alexandria database"}, "ground_state": {"method": "r²SCAN", "program": "dft", "energy_above_hull_meV_per_atom": 0}, "notes_on_the_results": {"notes": ["By their coarse meshes of k-points, the list's energies can be several meV off.", "Spins are opposed in all of the Ru–Ru pairs at 3.64 Å and in none at 4.65 Å. The spins form alternating (1 0 −2) layers, 2.8 Å apart.", "This is the lowest state found from 11 collinear starts. The list's distances and energies, per Ru, are from rougher runs with fewer k-points, on the structure relaxed from parallel spins. With the two compared states relaxed and with the full k-points, this state lies 23 meV per Ru below parallel spins. The list leaves out further states, from −11.4 up.", "Without a U, the gap in r²SCAN of a compound with moments on an open d shell can be several times too narrow."]}}